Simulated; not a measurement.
{"formula": "AgBi2IrO6", "space_group": "R3", "property": "Bader charges", "method": {"name": "r²SCAN, with Bader's analysis of the density", "program": "our DFT code", "known_error": "In our tests on over 100 crystals, our DFT code's and VASP's mean charges of an element differed by 0.01 e in the median, and by about 0.3 e at most, in perchlorates, where our DFT code's match a calculation with all the electrons."}, "notes": ["Sites are numbered by element in the order of the structure's list, and are given only where an element's atoms differ by 0.05 e or more.", "A Bader charge is not an oxidation state: in a salt it's usually smaller, and in an alloy it also counts how the atoms share the space.", "Our own script averages the atoms' charges, and gives any maximum of the density on a bond between two like atoms of a non-metal or metalloid to those atoms.", "Electrons between the atoms, as in an electride, count as an atom's unless the density has a maximum there.", "The values leave out spin–orbit coupling.", "The remaining notes are on the crystal's structure and ground state.", "r²SCAN puts Cu's and Ag's filled d levels too high, so such a compound's gap is typically 0.8 to 1.5 eV too narrow, and can close."], "structure": {"cell": {"a": 5.768, "c": 14.811}, "sites": [["Ag", "3a", 0, 0, 0], ["Bi", "3a", 0, 0, 0.2277], ["Bi", "3a", 0, 0, 0.7474], ["Ir", "3a", 0, 0, 0.5387], ["O", "9b", 0.0539, 0.3522, 0.1368], ["O", "9b", 0.0704, 0.6734, 0.2898]], "relaxed_in": "r²SCAN", "starting_structure": "a calculated one from the Alexandria database"}, "values": {"mean_charges_e": {"Ag": 0.66, "Bi": 2.02, "Ir": 1.82, "O": -1.09}, "charges_of_unlike_sites_e": {"Bi1": 2.06, "Bi2": 1.99}, "mean_basin_volumes_Å3": {"Ag": 18.4, "Bi": 17.7, "Ir": 12.2, "O": 12.7}}, "ground_state": {"method": "r²SCAN", "program": "our DFT code", "energy_above_hull_meV_per_atom": 74, "magnetic_order": "none"}, "run_times": {"this_property": ["Our DFT code, r²SCAN single point with Bader charges (10 atoms, 9×9×9 k-mesh): 13 s on 16 vCPUs (AMD EPYC)."]}}